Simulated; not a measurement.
{"formula": "Ag2Al2TeS3", "space_group": "C2", "property": "piezoelectric response", "method": {"name": "r²SCAN, from the Berry phases and stresses of strained cells, the Born charges and the vibrations at Γ, at 0 K", "program": "dft", "known_error": "In our tests of r²SCAN on three crystals like wurtzite, d₃₃ was 2 to 20% from the measured one, and a soft crystal's coefficients, or those whose electrons' and atoms' parts largely cancel, can be much further off."}, "notes": ["The coefficients are the independent ones of one domain, in Voigt's notation, with x along a and y in the plane of a and b. e is for a held strain, and d for a free crystal.", "The values leave out spin–orbit coupling.", "The remaining notes are on the crystal's structure and ground state.", "r²SCAN puts Cu's and Ag's filled d levels too high, so such a compound's gap is typically 0.6 to 1.1 eV too narrow, and can close."], "structure": {"cell": {"a": 12.043, "b": 5.796, "c": 6.028, "beta": 117.45}, "sites": [["Ag", "4c", 0.1412, 0, 0.8708], ["Al", "4c", 0.1313, 0.544, 0.3967], ["Te", "2a", 0, 0.3008, 0], ["S", "2b", 0, 0.7446, 0.5], ["S", "4c", 0.2496, 0.2874, 0.6989]], "relaxed_in": "r²SCAN", "starting_structure": "a calculated one from the Open Quantum Materials Database"}, "values": {"largest_longitudinal_e_C_per_m2": 0.34, "largest_longitudinal_d_pC_per_N": 6.2, "largest_shear_d_pC_per_N": 13.5, "size_of_hydrostatic_d_pC_per_N": 2.0, "largest_longitudinal_g_mV_m_per_N": 81.7, "largest_thickness_coupling_k2_percent": 1.7, "largest_shear_thickness_coupling_k2_percent": 4.4, "largest_clamped_film_e31f_C_per_m2": 0.38, "largest_harvesting_figure_GPa": 1.9, "e_C_per_m2": {"e14": 0.01, "e16": 0.19, "e21": 0.39, "e22": 0.08, "e23": -0.17, "e25": -0.14, "e34": -0.17, "e36": -0.14}, "d_pC_per_N": {"d14": 1.2, "d16": 7.8, "d21": 7.7, "d22": -0.1, "d23": -5.6, "d25": -2.3, "d34": -7.7, "d36": -6.6}, "elastic_constants_GPa": {"C11": 82.3, "C12": 49.6, "C13": 46.0, "C22": 75.7, "C23": 51.8, "C33": 90.3, "C44": 24.3, "C55": 17.2, "C66": 25.0, "C15": -9.7, "C25": 1.2, "C35": 5.0, "C46": -2.8}}, "ground_state": {"method": "r²SCAN", "program": "dft", "energy_above_hull_meV_per_atom": 49, "magnetic_order": "none"}, "notes_on_the_results": {"notes": ["The longitudinal e is largest in size along (x, y, z) = (−0.78, 0.61, 0.16), at +0.34 C/m². Of that, −0.61 comes from the electrons with the atoms held, and +0.95 from the atoms' shifts.", "A plate's most nearly longitudinal thickness vibration has a coupling k² of up to 1.7%, with the plate's normal along (x, y, z) = (−0.78, 0.62, 0.13). Along it, the static permittivity with the cell held is 8.2, and the stiffness against stretching is 92 GPa. A shear thickness vibration's k² is up to 4.4%, with the normal along (x, y, z) = (−0.40, 0.72, 0.57). Its motion is along (x, y, z) = (0.86, 0.16, 0.48), with an e of 0.29 C/m² in size and a stiffness at zero field of 23.6 GPa. The static permittivity along that normal is 8.5.", "In a film that its substrate holds in the plane, the transverse coefficient e₃₁,f, which is the charge on its faces for a stretch in the plane, is up to 0.38 C/m² in size, with the film's normal along b. With that normal, e₃₁,f is +0.38 C/m² for a stretch along (x, y, z) = (0.97, 0.00, −0.23), against −0.26 for one across that. Of the +0.38, −0.45 comes from the electrons with the atoms held, and +0.83 from the atoms' shifts. The harvesting figure e₃₁,f²/ε is up to 1.9 GPa, with the normal along b, where the film's relative permittivity is 8.6.", "In size, the largest longitudinal d is 6.2 pC/N, along (x, y, z) = (−0.81, 0.58, 0.11). The largest voltage coefficient g of a plate with electrodes on its faces, which is d over the free crystal's permittivity, both along its normal, is 81.7 mV m/N, along (x, y, z) = (0.82, 0.56, −0.10). The largest shear coefficient of any cut is 13.5 pC/N in size, with the field along b, and the shear in the plane normal to the field. The hydrostatic coefficient, which is the polarisation that an equal pressure on all sides gives, is 2.0 pC/N in size. For a field along the polar axis, in whichever sense gives the larger result, the least of the three principal strain coefficients is −5.7 pC/N."]}, "run_times": {"this_property": ["r²SCAN DFPT Γ-point phonons, permittivity and Born charges with their ground state (8 atoms, 96 k-points, further k-points of its own for the field's response): 30 s on 16 vCPUs (AMD EPYC).", "r²SCAN single point with Berry-phase polarisation, 9 runs (8 atoms, 100 k-points): 18 to 53 s each on 4 vCPUs (AMD EPYC), summing to 4.5 min.", "Together these used 26 vCPU-minutes."]}}